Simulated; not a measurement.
{"formula": "Bi2Mo2O9", "space_group": "P2_1/c", "property": "a calculation that gave no result", "of": "the optical frequencies, with the atoms that move in each", "method": {"name": "lattice dynamics at Γ, starting from the crystal as relaxed in B3LYP", "program": "our DFT code", "in_general": "The harmonic frequencies at the zone centre of the primitive cell are calculated in the ground state's own method and magnetic order, for a metal or an insulator. They leave out the longitudinal shift, anharmonicity and the rest of the zone, so they can't show that a crystal is stable. Against 15 or more crystals' measurements, r²SCAN's and HSE06's highest frequency was typically 2 or 3% off, more if soft. Our DFT code gives the force constants, or VASP the forces on displaced atoms, from which our own scripts take them. The scripts impose the crystal's symmetry and the acoustic sum rule, and find the modes."}, "notes": ["Its times may leave out other runs that it had begun."], "structure": {"cell": {"a": 12.126, "b": 11.031, "c": 17.246, "beta": 134.66}, "sites": [["Bi", "4e", 0.0042, 0.1262, 0.2414], ["Bi", "4e", 0.343, 0.6126, 0.2535], ["Bi", "4e", 0.3407, 0.6281, 0.608], ["Bi", "4e", 0.3665, 0.1194, 0.6004], ["Mo", "4e", 0.0034, 0.6276, 0.9209], ["Mo", "4e", 0.0118, 0.6263, 0.5925], ["Mo", "4e", 0.3256, 0.6216, 0.9185], ["Mo", "4e", 0.3398, 0.1325, 0.9244], ["O", "4e", 0.0732, 0.2463, 0.6743], ["O", "4e", 0.072, 0.5103, 0.8958], ["O", "4e", 0.079, 0.0037, 0.9007], ["O", "4e", 0.0971, 0.7385, 0.6945], ["O", "4e", 0.1329, 0.1983, 0.0301], ["O", "4e", 0.1497, 0.0636, 0.6001], ["O", "4e", 0.1618, 0.5685, 0.6042], ["O", "4e", 0.1683, 0.6827, 0.0566], ["O", "4e", 0.2086, 0.511, 0.8161], ["O", "4e", 0.2163, 0.2531, 0.8942], ["O", "4e", 0.2183, 0.7436, 0.9051], ["O", "4e", 0.2332, 0.0114, 0.8318], ["O", "4e", 0.4203, 0.5499, 0.0435], ["O", "4e", 0.4418, 0.0779, 0.0599], ["O", "4e", 0.455, 0.679, 0.9101], ["O", "4e", 0.4617, 0.1801, 0.9107], ["O", "4e", 0.459, 0.7362, 0.7547], ["O", "4e", 0.4749, 0.0118, 0.747]], "relaxed_in": "B3LYP", "starting_structure": "a measured one from the Crystallography Open Database"}, "notes_on_the_results": {"notes": ["It was stopped before it finished."]}, "run_times": {"this_calculation": ["Our DFT code, B3LYP DFPT Γ-point phonons with their ground state, unfinished (104 atoms, 2 k-points): 20 h on 32 vCPUs (AMD EPYC)."]}}